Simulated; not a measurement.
{"series": "Steps on MoSi₂(110)", "what_changes": "the step's direction", "about": "These values are gathered from the members' own records, and the series may have further members that aren't given here. A pair of members is compared in the methods that have both. The methods disagree on it if two put it in opposite orders, each by more than any stated margin, and it's otherwise too close to tell if one is within that margin. Signs are counted likewise. A percentage is null where the mean size is within the margin. Agreement between methods doesn't show that they're right.", "quantities": [{"quantity": "the step's energy with the widest terraces calculated, in meV/Å", "methods_and_checks": ["Single points in VASP on PBEsol's structures, each stretched to the method's own bulk lattice, at 0 K and with no reconstruction. The slabs are about 18 Å thick, with 0.3 eV of smearing. The method missed our check against eight measured ratios of step energies, with a median error of 14% in r²SCAN+rVV10."], "members": [{"member": "the step along [001]", "note": "Of the (1 1 -1) face: A numerical check moves PBEsol's 128 meV by 16 meV, so the values may be off by about as much.", "r²SCAN+rVV10": 156.7, "PBEsol": 161.1, "RPBE": 125.2, "LDA": 165.7}, {"member": "the step along [1-10]", "note": "Of the (1 1 -1) face: A numerical check moves PBEsol's 128 meV by 16 meV, so the values may be off by about as much.", "r²SCAN+rVV10": 63.5, "PBEsol": 37.4, "RPBE": 40.5, "LDA": 36.5}, {"member": "the step along [1-11]", "note": "Of the (1 1 -1) face: A numerical check moves PBEsol's 128 meV by 16 meV, so the values may be off by about as much.", "r²SCAN+rVV10": 112.0, "PBEsol": 123.5, "RPBE": 87.2, "LDA": 125.5}, {"member": "the step along [3-31]", "note": "Of the (1 1 -1) face: A numerical check moves PBEsol's 128 meV by 16 meV, so the values may be off by about as much.", "r²SCAN+rVV10": 142.4, "PBEsol": 146.9, "RPBE": 109.9, "LDA": 151.2}], "agreement": {"margin": 3.0, "all methods": {"on_each_member's_sign": {"agree": 4, "disagree": 0}, "on_each_pair's_order": {"agree": 6, "disagree": 0}}, "PBEsol against r²SCAN+rVV10": {"on_each_member's_sign": {"agree": 4, "disagree": 0}, "on_each_pair's_order": {"agree": 6, "disagree": 0}, "mean_difference": -1.42, "mean_absolute_difference_as_percent_of_the_mean_size": 9.8, "mean_absolute_difference_in_changes_between_members_as_percent_of_their_mean_size": 36.4}, "RPBE against r²SCAN+rVV10": {"on_each_member's_sign": {"agree": 4, "disagree": 0}, "on_each_pair's_order": {"agree": 6, "disagree": 0}, "mean_difference": -27.9, "mean_absolute_difference_as_percent_of_the_mean_size": 23.6, "mean_absolute_difference_in_changes_between_members_as_percent_of_their_mean_size": 11.4}, "LDA against r²SCAN+rVV10": {"on_each_member's_sign": {"agree": 4, "disagree": 0}, "on_each_pair's_order": {"agree": 6, "disagree": 0}, "mean_difference": 1.07, "mean_absolute_difference_as_percent_of_the_mean_size": 12.3, "mean_absolute_difference_in_changes_between_members_as_percent_of_their_mean_size": 39.3}}}]}